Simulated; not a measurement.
{"material": "amorphous Hf₀.₉Nd₀.₁O₁.₉₅ on GaN", "family": "amorphous insulators on GaN and silicon carbide", "design": {"channel": "GaN", "host": "Hf", "guest": "Nd", "share": 0.1, "nitrogen": 0}, "what": "one cell of amorphous Hf₀.₉Nd₀.₁O₁.₉₅", "formula": "Hf32Nd4O70", "method": "Quenched from the melt with the learned potential PET-MAD, which also gave the vibrations, and relaxed with its cell in r²SCAN (our DFT code). The gap with vibrations is from one snapshot, so its difference from the gap at rest is noisy. A gap is at Γ. It passes over one filled level for every 20 anions, and up to as many empty ones that are spread over fewer than ten atoms. The optical permittivity is from r²SCAN in VASP.", "check_against_measurements": {"summary": "Barriers for holes were compared with 18 photoemission values from three groups, mostly of simple oxides on GaN. A change of insulator within one group's values was 0.63 eV off, against 1.03 eV for predicting no change, but among the metal oxides alone it was hardly better than predicting no change. Barriers for electrons failed the same check (1.6 eV off, no better than no change), and oxynitrides, the interface's own dipole and the other properties are unchecked.", "properties": {"barrier for holes": {"bar": "missed, with an error in a change of 0.63 eV, where 0.5 was allowed and predicting no change gives 1.03", "least_change_taken_as_resolved": "0.65 eV"}}, "failed": {"barrier for electrons": "an error in a change of 1.63 eV, against a bar of 0.50 and 1.60 for predicting no change"}}, "known_limit": "Against 12 measured cases on GaN and SiC, ten of this method's conduction edges were within about 0.8 eV, as often high as low. MgO's was about 3 eV too low, and that of an oxide of Al and Ti 1.5 eV too high. So a change in the barrier for electrons between insulators was no better than predicting none. Where our DFT code holds a lanthanide's 4f shell in the core, it uses pslibrary's PAW files with an added f projector. That projector was set by agreement with VASP, so a repeat in VASP isn't wholly independent.", "caveats": ["The learned potential treated Nd as La. DFT has Nd with its 4f shell in the core, so the edges leave out any 4f levels.", "By our own rule, a cell is partly crystallised if its cations' strongest Bragg peak is over half a perfect crystal's. Glassy ones have 0.15 to 0.4 of it, and some lie between.", "The hybrid's gaps of these glasses can miss those of real films by about 2 eV either way. Silica's is 9.9 eV against a measured 8.9 (Afanas'ev and Stesmans, 2000), and MgO's barriers on GaN are 2.3 eV for holes and 0.1 for electrons, against a measured 1.2 and 2.8 (Supardan and colleagues, 2019)."], "quench_ps": 13.8, "partly_crystallised": false, "density_g_cm3": 8.953, "optical_permittivity_zz": 4.157, "gap_ev": {"r2scan": 4.474, "hse06": 5.542, "dielectric_dependent_pbe0": 6.21, "dielectric_dependent_pbe0_with_vibrations": 6.062}, "cations": {"Hf": {"anions_around": 6.562, "median_bond_angstrom": 2.109}, "Nd": {"anions_around": 7.75, "median_bond_angstrom": 2.502}}, "largest_force_left_ev_angstrom": 0.048, "structure_from_learned_potential": {"lattice_angstrom": [[11.166, 0.0, 0.0], [0.0, 11.166, 0.0], [0.0, 0.0, 11.166]], "sites_fractional": [["O", 0.2735, 0.0568, 0.0685], ["O", 0.1137, 0.6252, 0.1384], ["O", 0.3177, 0.6116, 0.3028], ["O", 0.1102, 0.8752, 0.7021], ["O", 0.8277, 0.1506, 0.9121], ["O", 0.1769, 0.3954, 0.4287], ["Hf", 0.9665, 0.8368, 0.5984], ["Hf", 0.5716, 0.4403, 0.1296], ["Hf", 0.2899, 0.6094, 0.1214], ["Hf", 0.463, 0.7411, 0.9642], ["Hf", 0.1751, 0.718, 0.7629], ["Hf", 0.3407, 0.4273, 0.3466], ["Hf", 0.8976, 0.121, 0.1974], ["O", 0.7333, 0.1278, 0.3157], ["O", 0.3546, 0.4324, 0.1351], ["O", 0.6344, 0.795, 0.2653], ["Hf", 0.3907, 0.9625, 0.4336], ["O", 0.7343, 0.1536, 0.6084], ["O", 0.6111, 0.4697, 0.6544], ["Hf", 0.9937, 0.371, 0.4516], ["O", 0.036, 0.8398, 0.1815], ["O", 0.2732, 0.6058, 0.6558], ["Nd", 0.4752, 0.6494, 0.6386], ["Hf", 0.6694, 0.4641, 0.8362], ["O", 0.2268, 0.0638, 0.4179], ["O", 0.3692, 0.2552, 0.3072], ["O", 0.9559, 0.2284, 0.577], ["O", 0.0416, 0.6774, 0.6335], ["O", 0.9715, 0.4971, 0.3084], ["Nd", 0.515, 0.2495, 0.6287], ["Nd", 0.6025, 0.1372, 0.9525], ["Hf", 0.0047, 0.677, 0.2823], ["O", 0.6493, 0.7686, 0.0171], ["Hf", 0.1967, 0.1498, 0.9337], ["O", 0.8961, 0.0434, 0.7245], ["O", 0.1319, 0.7742, 0.9411], ["O", 0.0848, 0.0969, 0.2143], ["O", 0.5472, 0.0693, 0.7439], ["Hf", 0.8643, 0.4467, 0.1477], ["O", 0.6134, 0.6367, 0.4526], ["O", 0.9061, 0.992, 0.3264], ["O", 0.724, 0.4553, 0.2666], ["O", 0.6709, 0.2834, 0.8025], ["Hf", 0.0806, 0.9495, 0.3452], ["O", 0.9805, 0.4749, 0.0085], ["O", 0.0581, 0.2193, 0.8116], ["O", 0.0652, 0.0133, 0.9706], ["Hf", 0.5615, 0.1729, 0.3168], ["O", 0.5169, 0.0809, 0.4779], ["O", 0.394, 0.4586, 0.5149], ["Hf", 0.4089, 0.9501, 0.7706], ["O", 0.2648, 0.0445, 0.8076], ["O", 0.0499, 0.5863, 0.8287], ["Hf", 0.9994, 0.6592, 0.9904], ["O", 0.5745, 0.2611, 0.1499], ["O", 0.82, 0.9848, 0.0936], ["O", 0.3579, 0.7751, 0.7964], ["O", 0.5218, 0.4188, 0.9462], ["O", 0.231, 0.4169, 0.8], ["O", 0.0126, 0.9988, 0.5144], ["Hf", 0.2383, 0.4288, 0.6137], ["O", 0.7934, 0.6039, 0.7987], ["O", 0.7118, 0.9559, 0.8686], ["O", 0.2995, 0.2595, 0.627], ["O", 0.4469, 0.794, 0.4337], ["O", 0.874, 0.7953, 0.9622], ["Hf", 0.4968, 0.6769, 0.3053], ["Hf", 0.9112, 0.5578, 0.662], ["Hf", 0.6708, 0.4614, 0.4411], ["Hf", 0.7276, 0.7819, 0.4348], ["O", 0.4798, 0.9185, 0.935], ["O", 0.8473, 0.8367, 0.7368], ["Hf", 0.8512, 0.2238, 0.7453], ["Nd", 0.1577, 0.0977, 0.632], ["O", 0.5683, 0.6388, 0.8413], ["Hf", 0.778, 0.8103, 0.1359], ["O", 0.6044, 0.8282, 0.6913], ["Hf", 0.3397, 0.3933, 0.948], ["O", 0.7226, 0.4692, 0.0276], ["O", 0.3299, 0.5853, 0.9474], ["O", 0.8358, 0.6935, 0.5467], ["Hf", 0.0592, 0.3958, 0.8644], ["O", 0.3403, 0.9526, 0.6024], ["O", 0.7764, 0.9329, 0.5199], ["Hf", 0.2741, 0.1123, 0.2409], ["O", 0.8769, 0.2768, 0.1212], ["O", 0.9365, 0.2321, 0.3548], ["O", 0.3772, 0.2211, 0.9194], ["O", 0.0541, 0.4407, 0.6205], ["O", 0.0593, 0.7828, 0.4192], ["O", 0.515, 0.4893, 0.31], ["O", 0.4927, 0.6296, 0.1243], ["Hf", 0.7067, 0.9827, 0.6865], ["O", 0.8377, 0.4526, 0.5178], ["O", 0.3245, 0.7847, 0.0819], ["O", 0.4433, 0.041, 0.2648], ["Hf", 0.1763, 0.8968, 0.079], ["Hf", 0.8578, 0.1065, 0.4694], ["Hf", 0.8965, 0.9829, 0.9001], ["O", 0.8465, 0.7602, 0.3114], ["O", 0.8779, 0.6462, 0.1332], ["O", 0.8839, 0.4004, 0.7818], ["O", 0.1705, 0.3199, 0.9978], ["O", 0.2425, 0.9201, 0.257], ["O", 0.596, 0.3039, 0.4425], ["Hf", 0.7147, 0.7622, 0.8431]]}, "structure_after_r2scan": {"lattice_angstrom": [[10.932, 0.139, -0.118], [0.139, 11.267, -0.054], [-0.118, -0.054, 11.159]], "sites_fractional": [["O", 0.2732, 0.0549, 0.0714], ["O", 0.1104, 0.6206, 0.1381], ["O", 0.3126, 0.6146, 0.2996], ["O", 0.1157, 0.8698, 0.7094], ["O", 0.8273, 0.1489, 0.914], ["O", 0.1761, 0.3986, 0.4294], ["Hf", 0.9721, 0.8371, 0.6028], ["Hf", 0.5731, 0.4393, 0.1281], ["Hf", 0.2884, 0.6104, 0.1136], ["Hf", 0.4628, 0.7457, 0.9645], ["Hf", 0.1806, 0.7106, 0.7712], ["Hf", 0.337, 0.4328, 0.3439], ["Hf", 0.8911, 0.1213, 0.1977], ["O", 0.7329, 0.1319, 0.3154], ["O", 0.3556, 0.4358, 0.131], ["O", 0.6302, 0.7939, 0.2639], ["Hf", 0.3923, 0.9658, 0.4315], ["O", 0.7332, 0.1538, 0.6084], ["O", 0.6106, 0.4724, 0.6569], ["Hf", 0.992, 0.3692, 0.4539], ["O", 0.037, 0.8371, 0.1871], ["O", 0.281, 0.5976, 0.6644], ["Nd", 0.4795, 0.6472, 0.6378], ["Hf", 0.674, 0.4641, 0.8368], ["O", 0.224, 0.0719, 0.4172], ["O", 0.3642, 0.2606, 0.3004], ["O", 0.9585, 0.2266, 0.5796], ["O", 0.0456, 0.6748, 0.6368], ["O", 0.9736, 0.498, 0.3105], ["Nd", 0.523, 0.2506, 0.626], ["Nd", 0.5987, 0.138, 0.9467], ["Hf", 0.007, 0.6759, 0.285], ["O", 0.6475, 0.7718, 0.0167], ["Hf", 0.198, 0.1466, 0.9338], ["O", 0.895, 0.0402, 0.7257], ["O", 0.1279, 0.7703, 0.947], ["O", 0.0802, 0.0866, 0.2091], ["O", 0.5427, 0.0725, 0.7402], ["Hf", 0.8698, 0.4471, 0.149], ["O", 0.6125, 0.6349, 0.4515], ["O", 0.9058, 0.993, 0.3271], ["O", 0.7256, 0.4495, 0.2651], ["O", 0.6671, 0.2829, 0.8013], ["Hf", 0.0819, 0.9461, 0.3494], ["O", 0.979, 0.4735, 0.006], ["O", 0.0559, 0.2168, 0.8101], ["O", 0.0672, 0.0109, 0.9674], ["Hf", 0.5572, 0.1767, 0.314], ["O", 0.5192, 0.0828, 0.4777], ["O", 0.3973, 0.461, 0.5108], ["Hf", 0.4112, 0.9475, 0.7641], ["O", 0.2677, 0.0487, 0.804], ["O", 0.0522, 0.5809, 0.8291], ["Hf", 0.994, 0.656, 0.9885], ["O", 0.5756, 0.2603, 0.1458], ["O", 0.8131, 0.9867, 0.0939], ["O", 0.3607, 0.7753, 0.7946], ["O", 0.5226, 0.4206, 0.942], ["O", 0.233, 0.4073, 0.798], ["O", 0.0164, 0.9972, 0.5185], ["Hf", 0.2426, 0.4274, 0.6125], ["O", 0.7996, 0.6076, 0.8057], ["O", 0.7077, 0.9575, 0.8661], ["O", 0.306, 0.2586, 0.6225], ["O", 0.454, 0.7982, 0.4354], ["O", 0.8717, 0.7984, 0.9658], ["Hf", 0.493, 0.6783, 0.3034], ["Hf", 0.9119, 0.5607, 0.6633], ["Hf", 0.667, 0.4598, 0.4363], ["Hf", 0.723, 0.782, 0.4372], ["O", 0.4766, 0.9211, 0.9334], ["O", 0.848, 0.8366, 0.7391], ["Hf", 0.8522, 0.2214, 0.7487], ["Nd", 0.1626, 0.1017, 0.6296], ["O", 0.5689, 0.6408, 0.8395], ["Hf", 0.777, 0.813, 0.1396], ["O", 0.5977, 0.8318, 0.6888], ["Hf", 0.3413, 0.3895, 0.9473], ["O", 0.7247, 0.4703, 0.0281], ["O", 0.3181, 0.5854, 0.9397], ["O", 0.8344, 0.6947, 0.5502], ["Hf", 0.0586, 0.3938, 0.8622], ["O", 0.3346, 0.956, 0.5972], ["O", 0.7763, 0.9328, 0.5189], ["Hf", 0.2684, 0.1162, 0.2422], ["O", 0.8868, 0.2785, 0.1248], ["O", 0.9388, 0.2293, 0.3581], ["O", 0.3837, 0.2174, 0.9253], ["O", 0.0542, 0.4376, 0.6238], ["O", 0.0641, 0.7816, 0.4232], ["O", 0.514, 0.4907, 0.3068], ["O", 0.4935, 0.6275, 0.1213], ["Hf", 0.7043, 0.9839, 0.6834], ["O", 0.8367, 0.4558, 0.5159], ["O", 0.3254, 0.7851, 0.0849], ["O", 0.4419, 0.0453, 0.2644], ["Hf", 0.1732, 0.8984, 0.0836], ["Hf", 0.8591, 0.1064, 0.4706], ["Hf", 0.895, 0.9797, 0.9004], ["O", 0.8463, 0.7626, 0.3162], ["O", 0.8754, 0.6477, 0.1349], ["O", 0.8768, 0.4001, 0.7811], ["O", 0.1713, 0.3172, 0.997], ["O", 0.2483, 0.9212, 0.263], ["O", 0.5936, 0.3045, 0.4407], ["Hf", 0.7129, 0.7653, 0.8428]]}, "run_times": ["r²SCAN and HSE06 on the channel's crystal in our DFT code (4 atoms): 11 s on 16 vCPUs (Intel Xeon).", "melt, quench and vibrations of the glass with PET-MAD, 6 runs (106 atoms): 1,720 to 1,969 s each on 4 vCPUs (AMD EPYC).", "r²SCAN relaxation of the glass in our DFT code, 6 runs (106 atoms): 198 to 349 s each on 16 vCPUs (AMD EPYC, Intel Xeon).", "levels of the glass in our DFT code, once with HSE06 and twice with dielectric-dependent PBE0, 6 runs (106 atoms): 651 to 879 s each on 16 vCPUs (AMD EPYC, Intel Xeon).", "melt and quench of the insulator on the channel with PET-MAD, 10 runs (283 atoms): 747 to 3,498 s each on 16 vCPUs (AMD EPYC, Intel Xeon).", "r²SCAN relaxation of the stack in our DFT code, 10 runs (373 atoms): 627 to 1,147 s each on 16 vCPUs (Intel Xeon)."]}